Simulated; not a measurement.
{"formula": "Ho5V2O12", "space_group": "P-1", "property": "refractive index and optical absorption", "method": {"name": "r²SCAN+U by independent particles, moved to HSE06's gap, without excitons, local fields, phonons or spin–orbit coupling", "program": "our DFT code", "known_error": "We have no test on magnets or with 4f electrons held in the core, and in our tests on 54 other crystals with direct gaps over 1.2 eV, it missed the refractive index measured below the gap by 3% on average."}, "notes": ["In a magnet one shift for all transitions is crude, and those within an ion's own shell, which colour many such crystals, are missing. The 4f electrons of Ho are held in the core, so every transition from or to them is missing, and the real crystal can absorb light below these onsets.", "HSE06 can hold up moments and open a false gap in a compound that is really a metal, as many with one d electron or a mixed valence are.", "The onsets share the error of HSE06's gap. In our tests on seven magnetic oxides of Ti or V, HSE06's gap was 0.9 to 2.2 eV wider than the measured one.", "The remaining notes are on the crystal's structure and ground state.", "Ho is calculated as trivalent, with its 4f electrons held in the core, so their moment and levels are left out. Its PAW file is pslibrary's, regenerated with an added f projector that was set by agreement with VASP.", "r²SCAN+U can choose the wrong magnetic order, or give one to a crystal that really has none.", "A U can give moments to a compound with one d electron that really has none, as it does the metal SrVO₃, and VO₂, whose ions really pair."], "caution": "The crystal's structure or ground state is in some doubt; see the notes after the results.", "structure": {"cell": {"a": 5.722, "b": 6.66, "c": 7.214, "alpha": 105.66, "beta": 90.23, "gamma": 115.29}, "sites": [["Ho", "1a", 0, 0, 0], ["Ho", "2i", 0.3075, 0.6116, 0.1414], ["Ho", "2i", 0.3077, 0.6197, 0.6697], ["V", "2i", 0.2333, 0.0003, 0.4801], ["O", "2i", 0.0034, 0.0016, 0.6859], ["O", "2i", 0.0955, 0.6914, 0.9225], ["O", "2i", 0.101, 0.6833, 0.4235], ["O", "2i", 0.4045, 0.3066, 0.0757], ["O", "2i", 0.4171, 0.3179, 0.5806], ["O", "2i", 0.4882, 1, 0.3173]], "relaxed_in": "r²SCAN+U (U = 1 eV on V)", "starting_structure": "a calculated one from the Alexandria database"}, "values": {"refractive_index_at_long_wavelengths": 2.26, "electronic_permittivity": 5.14, "refractive_index_at_589_nm": 1.52, "refractive_index_at_589_nm_by_polarisation": {"at 17° from a": 0.01, "at 17° from c": 2.16, "perpendicular to the ac plane": 2.38}, "birefringence_at_long_wavelengths": 0.394, "birefringence_at_589_nm": 2.371, "abbe_number": null, "onset_of_direct_absorption_at_1_per_μm_eV": 1.8, "onset_above_band_gap_eV": 0.0, "onset_of_direct_absorption_at_10_per_μm_eV": 1.8, "direct_absorption_at_589_nm_per_μm": 0.0083, "efficiency_of_an_ideal_solar_cell_0.5_μm_thick_by_direct_absorption_percent": 12.1}, "ground_state": {"method": "r²SCAN+U", "program": "our DFT code", "energy_above_hull_meV_per_atom": 7, "magnetic_order_without_4f_moments": "antiferromagnetic"}, "notes_on_the_results": {"notes": ["Every transition is moved up by 0.73 eV, which makes the least direct gap 1.80 eV, as in HSE06. That is also its band gap.", "The transition across r²SCAN+U's least direct gap is weak: its Kane energy 2|p|²/m is 0.21 eV, as a mean over polarisations. No transition at that point up to 3.0 eV higher has a mean Kane energy of 1 eV. But absorption is strong just above that gap, so the transition across the least direct gap doesn't describe the edge.", "Some polarisation reaches 1 per μm at 1.80 eV, but from 2.66 to 3.21 eV none does, and only at 3.37 eV do they all. The first polarisation lies at 14° from a and the last at 38° from c, 67° apart. In between, the strongest absorption falls back to 0.00 per μm, at 2.02 eV.", "Up to 9 eV, the mean ε₂, smoothed by 0.1 eV, has peaks of 5.5 at 1.9 eV, 0.72 at 2.5 eV, 3.9 at 4.4 eV and 4.7 at 7.8 eV.", "Light of 589 nm lies above the direct gap, so the index there is the real part of a complex one, which we haven't tested and which can change fast with the wavelength. The mean index doesn't rise from 656 nm to 486, where it is 2.40 and 2.22, so it has no Abbe number.", "The mean indices, the absorption, its onsets and the efficiency are from n and k averaged over the three principal polarisations, whose permittivities are the eigenvalues of the complex tensor. The electronic permittivity is the mean of those eigenvalues in the static limit, and so needn't be the mean index squared. At 589 nm the three polarisations have indices of 0.01, 2.16 and 2.38, and coefficients 4πk/λ of 5.8, under 0.01 and 0.02 per μm. The onsets that are given for single polarisations are for linear ones, which needn't be these. Where the polarisations differ much, a real film or powder can be far from their mean, depending on its grains' size and orientation. For the first polarisation, ε₁ is negative, with next to no ε₂, so no transition absorbs that light and it is reflected. The index, which is the real part of a complex one, is then nearly zero. The coefficient only says how fast the light dies away inside the crystal, and counts as zero in the mean. Strong transitions at lower photon energies push at least one polarisation's ε₁ near or below zero there. Local fields and those transitions' lifetimes would move and weaken that resonance, so the values at this wavelength are only rough.", "Sunlight (AM1.5G) offers 19.7 mA/cm² above the band gap of 1.80 eV, of which a film 500 nm thick on a mirror, with no reflection at its front, absorbs 8.9. With only the radiative loss of a perfect absorber with that gap, a film's efficiency would be 12.1%.", "At photon energies where a polarisation has a negative ε₁ and an ε₂ under 0.05, it reflects light and hardly absorbs it, so its k counts as zero in the absorption, the onsets and the efficiency. That holds for a uniform film, and for these smeared lines, which have no far tails. Lines with tails could absorb much of that light, and so could a film of very fine grains, unless all three ε₁ are negative. Counting that k would raise the efficiency from 12.1 to 16.1%. Part of the solar current comes from photon energies at which a polarisation has a negative ε₁, and a flat face would reflect over 90% of its light. Leaving those k out would lower the efficiency from 12.1 to 10.7%.", "The remaining notes are on the crystal's structure and ground state.", "The crystal's relaxation began in space group C2/m with 19 atoms in the primitive cell, and didn't keep that symmetry.", "The pattern of the opposed spins is in doubt, since the order that was lowest in rougher runs seems to lack a change of structure by which the ground state gained."]}, "run_times": {"this_property": ["Our DFT code, HSE06 single point with band energies (38 atoms, 18 k-points, bands at 8 k-points, spin-polarised): 18 min on 16 vCPUs (AMD EPYC).", "Our DFT code, r²SCAN+U single point with independent-particle optics (38 atoms, 200 k-points, 329 bands, k·p interpolation between the k-points, spin-polarised): 5.2 min on 16 vCPUs (AMD EPYC).", "Our DFT code, r²SCAN+U single point with independent-particle optics (38 atoms, 200 k-points, 1 k-point for the optics, 118 empty bands, spin-polarised): 2.3 min on 16 vCPUs (AMD EPYC).", "Together these used 6.7 vCPU-hours."]}}